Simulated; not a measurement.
{"formula": "BiTiS2", "space_group": "P2/c", "property": "optical response and colour of a metal", "method": {"name": "r²SCAN", "program": "dft", "known_error": "In our tests on 21 metals, its reflectance near 633 nm missed the measured one by 4 percentage points in the median, but by 19 to 28 in copper, TiN and AuAl₂, and in an earlier test by 38 in VN."}, "notes": ["The spectrum is that of independent particles, without local fields or spin–orbit coupling. The free electrons' damping isn't calculated, but taken as 0.1 eV. The transitions between bands are smeared by 0.1 eV, and their lifetimes, which would smooth peaks and dips, are left out.", "A reflectance is a flat surface's at normal incidence, and the colour is that of its mirror reflection in daylight. They and ε are means over polarisations. The film is free-standing and has that mean ε, and the sunlight is AM1.5G. The sphere is far smaller than the wavelength, and a value for a range is a mean over photon energy. The dip is the lowest clear local minimum from 390 to 750 nm, and its place is only rough.", "The lowest plasmon is taken as the first energy at which ε₁ rises through zero with an ε₂ under 2, or under 5 if that zero is sharp. The strongest peak of energy loss can lie far higher."], "values": {"unscreened_plasma_energy_of_free_electrons_eV": 4.97, "least_unscreened_plasma_energy_over_polarisations_eV": 3.98, "polarisation_of_plasmon_and_onset": "in the direction in which the crystal conducts best", "lowest_plasmon_eV": 7.61, "interband_onset_eV": null, "reflectance_percent": {"450 nm": 40, "550 nm": 42, "633 nm": 42, "650 nm": 43}, "permittivity_at_633_nm": {"ε1": -0.39, "ε2": 9.6}, "dip_in_reflectance": {"wavelength_nm": 560, "reflectance_percent": 42}, "interband_ε2": {"0.5 eV": 28, "0.75 eV": 38, "1 eV": 20, "1.25 eV": 10, "1.5 eV": 9.4, "2 eV": 9.4, "3 eV": 7.2, "5 eV": 7.1}, "plasmonic_quality_−ε1/ε2_at_633_nm": 0.04, "colour_CIELAB": {"L*": 72, "a*": -3, "b*": 2, "C*": 4}, "sunlight_absorbed_by_an_opaque_piece_percent": 44, "daylight_through_a_10_nm_film_percent": 40, "width_of_hyperbolic_range_eV": 0.0, "absorption_of_a_small_sphere_in_water_um2_per_um3": {"400 to 700 nm": 22, "700 to 1350 nm": 9.8}, "mean_interband_ε2_from_800_to_2500_nm": 21}, "structure": {"cell": {"a": 8.785, "b": 3.442, "c": 5.996, "beta": 103.54}, "sites": [["Bi", "2e", 0, 0.1925, 0.25], ["Ti", "2f", 0.5, 0.7485, 0.25], ["S", "4g", 0.3338, 0.2463, 0.3601]], "relaxed_in": "r²SCAN", "starting_structure": "a calculated one from the Alexandria database"}, "ground_state": {"method": "r²SCAN", "program": "dft", "energy_above_hull_meV_per_atom": 33, "magnetic_order": "none"}, "notes_on_the_results": {"notes": ["The free electrons' plasma energy is 4.97 eV (5.5 along c, 5.3 along b and 4.0 perpendicular to the bc plane). The plasmon is given for light polarised in the direction in which the crystal conducts best. That polarisation's ε₁ first rises through zero at 3.38 eV, but with an ε₂ of 7.1 that is too damped to count as a plasmon. The lowest zero that is sharp, or has little loss, is the plasmon at 7.61 eV.", "Up to 8 eV, the mean ε₂ of the transitions between bands has a local peak of 11 at 4.2 eV. For light polarised in the direction in which the crystal conducts best, the ε₂ of the transitions between bands is already over 1 at 0.3 eV, the lowest energy that is looked at, so no onset is given. A clear window, in which it stays under 1 just above the plasmon, is looked for only where the plasmon lies under 5 eV.", "At 633 nm, by axis, ε is −4.7 + 9.1i along c, −0.43 + 15i along b and 4.0 + 4.7i perpendicular to the bc plane. Depending on the polarisation, the reflectance runs from 23 to 54%, a contrast of 32 points by the unrounded values.", "The absorption of a small sphere of it in water has no strong, clear peak between 0.5 and 5 eV, but rises to 72 μm² per μm³ by 5 eV. The sphere's plasmon needs ε₁ near −3.5 and a small ε₂.", "From 1.69 eV to 3.55 eV, ε₁ is negative for one polarisation and positive for another, and that is the widest of several such stretches. But to count as hyperbolic it has to be larger in size than ε₂ in both, and no such range is 0.05 eV wide. Within that stretch it comes nearest at 1.88 eV, where ε is −5.6 + 9.3i along c and 2.9 + 4.7i perpendicular to the bc plane."]}, "run_times": {"this_property": ["r²SCAN single point with independent-particle optics (8 atoms, 336 k-points, 168-point k-mesh for the optics, 102 bands, k·p interpolation between the k-points): 1.8 min on 4 vCPUs (AMD EPYC)."]}}